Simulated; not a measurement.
{"formula": "MgB2", "space_group": "P6/mmm", "property": "dilute substitutional solute", "of": {"solute": "Si"}, "method": {"name": "r²SCAN supercell, relaxed in a fixed cell and corrected for its strain", "program": "dft", "known_error": "In pure non-magnetic metals, plain r²SCAN missed 22 measured heats of solution by 0.13 eV on average and up to 0.5, 32 changes of volume by 0.6 Å³ and up to 3.8, with transition metals' the worst, and 18 bindings with a vacancy by 0.07 eV and up to 0.2, and all three heats at saturation were 0.3 to 0.7 eV too high; no compound was checked."}, "notes": ["One atom of Si took the place of one of B or Mg in a supercell of 72 atoms that repeats every 9.3 Å, and the atoms were relaxed in the fixed cell. Each of two unlike sites was calculated.", "Only the kinds of vacancy beside the solute were calculated, and the host's commonest may be another."], "caution": "Some of these results are doubtful; see the notes after them.", "values": {"replaces": "B", "heat_of_solution_from_its_element_eV": 0.83, "chemical_potential_of_the_replaced_atom_for_that_heat_from_its_element_eV": -0.27, "heat_of_solution_at_saturation_eV": 1.11, "change_of_volume_Å3_per_solute_atom": 12.2, "strongest_binding_with_a_neighbouring_vacancy_eV": 0.54, "that_vacancy_is_of": "B"}, "structure": {"cell": {"a": 3.068, "c": 3.514}, "sites": [["Mg", "1a", 0, 0, 0], ["B", "2d", "1/3", "2/3", 0.5]], "relaxed_in": "r²SCAN", "starting_structure": "a measured one from the Crystallography Open Database"}, "ground_state": {"method": "r²SCAN", "program": "dft", "energy_above_hull_meV_per_atom": 0, "magnetic_order": "none"}, "notes_on_the_results": {"notes": ["Its heat of solution on B is 0.83 eV, counted from Si (space group Fd-3m). That is for the growth of the host that favours the solute most, with a chemical potential, counted from the element at 0 K, of −0.27 eV for B, in equilibrium with elemental Mg. The heat would be 1.66 eV on Mg, in the growth that favours each. So those differences needn't be site preferences. The Si prefers the site of B to that of Mg by 1.05 eV where the host is grown poorest in B, and the site of B to that of Mg by 0.72 eV where it is poorest in Mg. At saturation the heat on B is 1.11 eV, with chemical potentials, counted from the elements at 0 K, of −0.17 eV for Si and −0.16 eV for B, in equilibrium with solid MgB₄ from the Materials Project and solid Mg₂Si from the Materials Project. The higher the heat at saturation, the less dissolves.", "With the Si on B, relaxing moves the nearest atoms: 3 B by 0.16 Å outwards. The Si stays on the site, and as nearest neighbours has 3 B at 1.93 Å. By the cell's stress and the host's bulk modulus, each atom of Si would swell the crystal by 12.2 Å³, or 128% of a mean atom's volume. For the fixed cell's strain, 0.07 eV has been taken off its energy there. For a large misfit, larger cells changed the heats by up to 0.2 eV in our three tests, and may change them by more. This state has no moments, and no run started with one on the solute.", "On Mg the Si would change the volume by −4.5 Å³, and has 12 B at 2.46 Å.", "Its binding energy with a vacancy of B at 1.77 Å is 0.54 eV, so they attract. There the Si, which is on B, moves 0.34 Å towards the empty site, which is 19% of the way. That is counted from the solute and the vacancy in cells of their own, with every cell corrected for its strain.", "No site between the atoms was calculated. Each cell was relaxed again after the Si, or a lone vacancy's neighbour, had been pushed 0.3 Å off its place, so that no symmetry could hold it. That gained no more than 0.02 eV. A lower form may still have been missed. Zero-point motion and the entropy of vibrations are left out."]}, "run_times": {"this_property": ["Choice of a supercell: 3 s on 16 vCPUs (AMD EPYC).", "r²SCAN single point, 3 runs (3 atoms, 6,144 k-points): 9 to 12 s each on 4 vCPUs (AMD EPYC), summing to 31 s.", "r²SCAN single point, 5 runs (256 k-points): from 38 s to 4.2 min (both of those: 72 atoms) on 16 vCPUs (AMD EPYC), summing to 9.7 min.", "r²SCAN relaxation in a fixed cell, 13 runs (3×3×3 k-mesh): from 14 s (72 atoms, 4 steps) to 53 s (72 atoms, 5 steps) on 16 vCPUs (AMD EPYC), summing to 7.9 min.", "Together these used 4.7 vCPU-hours.", "Its runs, timed or not, include those on the perfect crystal, but not any shared ones behind its elements' energies and its competing phases."]}}